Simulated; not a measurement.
{"formula": "CsK2AgO", "space_group": "P4/mmm", "property": "band gap", "method": {"name": "HSE06, without phonons or spin–orbit coupling, but for the values that name the coupling", "program": "dft", "known_error": "In our tests on 80 compounds of Cu or Ag, HSE06 missed the measured gap by 0.35 eV on average, and was usually too narrow."}, "notes": ["The change that spin–orbit coupling makes to the gap is from HSE06 made self-consistent with it."], "values": {"band_gap_eV": 0.89, "gap_type": "indirect", "valence_top_at": "Γ", "conduction_bottom_at": "Z", "least_direct_gap_eV": 1.1, "least_direct_gap_at": "X", "band_gap_with_spin_orbit_eV": 0.89, "least_direct_gap_with_spin_orbit_eV": 1.09}, "structure": {"cell": {"a": 5.28, "c": 5.791}, "sites": [["Cs", "1a", 0, 0, 0], ["K", "2e", 0, 0.5, 0.5], ["Ag", "1c", 0.5, 0.5, 0], ["O", "1b", 0, 0, 0.5]], "relaxed_in": "r²SCAN+rVV10", "starting_structure": "a calculated one from the Alexandria database"}, "ground_state": {"method": "r²SCAN+rVV10", "program": "dft", "energy_above_hull_meV_per_atom": 120, "band_gap_eV": 0.11, "magnetic_order": "none"}, "run_times": {"this_property": ["HSE06 single point with band energies (5 atoms, 5×5×5 k-mesh, bands at 3 k-points): 26 s on 16 vCPUs (Intel Xeon).", "HSE06 single point (5 atoms, 5×5×5 k-mesh): 9 s on 16 vCPUs (Intel Xeon).", "r²SCAN+SOC single point with band energies (5 atoms, 5×5×5 k-mesh, with a search for the band edges over many further k-points): 5 s on 16 vCPUs (Intel Xeon).", "HSE06+SOC single point with band energies (5 atoms, 5×5×5 k-mesh, bands at 2 k-points): 88 s on 16 vCPUs (Intel Xeon).", "r²SCAN single point, 2 runs (5 atoms): 6 s (54 k-points) and 9 s (250 k-points) on 4 vCPUs (Intel Xeon).", "r²SCAN single point with band energies, 3 runs (5 atoms, 150 k-points): from 5 s (bands at 6 k-points) to 16 s (bands at 99 k-points) on 4 vCPUs (Intel Xeon), summing to 34 s.", "Together these used 37 vCPU-minutes."]}}